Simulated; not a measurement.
{"formula": "KVO(SO4)2", "space_group": "P2_12_12_1", "property": "electric field gradients and quadrupole couplings", "method": {"name": "r²SCAN", "program": "dft", "known_error": "In our tests on 74 crystals, 83 quadrupole couplings of various elements lay typically 10% from the measured ones, and within 25% four times in five, though small ones can be far off."}, "notes": ["The gradients are for atoms at rest. Vzz is the tensor's principal value of largest size. A coupling is the size of eQVzz/h, for the isotope's tabulated quadrupole moment Q (Stone, IAEA, INDC(NDS)-0833, 2021). A site's number counts its element's sites in the structure's order.", "The remaining notes are on the crystal's structure and ground state.", "The gap in r²SCAN is typically 20 to 30% too narrow, by our tests."], "caution": "Some of these results are doubtful; see the notes after them.", "values": {"sites": {"K": {"Vzz_1e21_V_per_m2": 0.98, "asymmetry": 0.73, "isotope": "39K", "quadrupole_coupling_size_MHz": 1.42, "highest_NQR_line_MHz": 0.772}, "V": {"Vzz_1e21_V_per_m2": 3.09, "asymmetry": 0.95, "Vzz_axis": "at 87° to its shortest bond (to O)", "isotope": "51V", "quadrupole_coupling_size_MHz": 3.88, "highest_NQR_line_MHz": 0.751}, "S1": {"Vzz_1e21_V_per_m2": -4.12, "asymmetry": 0.73, "isotope": "33S", "quadrupole_coupling_size_MHz": 6.91, "highest_NQR_line_MHz": 3.75}, "S2": {"Vzz_1e21_V_per_m2": -5.79, "asymmetry": 0.61, "isotope": "33S", "quadrupole_coupling_size_MHz": 9.71, "highest_NQR_line_MHz": 5.14}, "O1": {"Vzz_1e21_V_per_m2": 14.1, "asymmetry": 0.07, "isotope": "17O", "quadrupole_coupling_size_MHz": 8.73, "highest_NQR_line_MHz": 2.62}, "O2": {"Vzz_1e21_V_per_m2": 14.2, "asymmetry": 0.3, "isotope": "17O", "quadrupole_coupling_size_MHz": 8.78, "highest_NQR_line_MHz": 2.59}, "O3": {"Vzz_1e21_V_per_m2": 14.3, "asymmetry": 0.25, "isotope": "17O", "quadrupole_coupling_size_MHz": 8.83, "highest_NQR_line_MHz": 2.62}, "O4": {"Vzz_1e21_V_per_m2": 13.7, "asymmetry": 0.14, "isotope": "17O", "quadrupole_coupling_size_MHz": 8.45, "highest_NQR_line_MHz": 2.53}, "O5": {"Vzz_1e21_V_per_m2": -3.97, "asymmetry": 0.17, "isotope": "17O", "quadrupole_coupling_size_MHz": 2.46, "highest_NQR_line_MHz": 0.734}, "O6": {"Vzz_1e21_V_per_m2": 12.1, "asymmetry": 0.05, "isotope": "17O", "quadrupole_coupling_size_MHz": 7.51, "highest_NQR_line_MHz": 2.25}, "O7": {"Vzz_1e21_V_per_m2": 12.8, "asymmetry": 0.12, "isotope": "17O", "quadrupole_coupling_size_MHz": 7.93, "highest_NQR_line_MHz": 2.37}, "O8": {"Vzz_1e21_V_per_m2": 13.1, "asymmetry": 0.06, "isotope": "17O", "quadrupole_coupling_size_MHz": 8.13, "highest_NQR_line_MHz": 2.44}, "O9": {"Vzz_1e21_V_per_m2": 12.6, "asymmetry": 0.17, "isotope": "17O", "quadrupole_coupling_size_MHz": 7.78, "highest_NQR_line_MHz": 2.32}}}, "structure": {"cell": {"a": 4.942, "b": 8.849, "c": 16.309}, "sites": [["K", "4a", 0.2721, 0.0795, 0.0535], ["V", "4a", 0.2427, 0.8412, 0.8041], ["S", "4a", 0.2513, 0.241, 0.8085], ["S", "4a", 0.2401, 0.623, 0.0737], ["O", "4a", -0.0388, 0.1537, 0.2294], ["O", "4a", 0.03, 0.0803, 0.3884], ["O", "4a", -0.0158, 0.3214, 0.7948], ["O", "4a", 0.0587, 0.4198, 0.6418], ["O", "4a", 0.2403, 0.6731, 0.8312], ["O", "4a", 0.2565, 0.7815, 0.0569], ["O", "4a", 0.2972, 0.2368, 0.8959], ["O", "4a", 0.2558, 0.0981, 0.7653], ["O", "4a", 0.2164, 0.4806, 0.5067]], "relaxed_in": "r²SCAN", "starting_structure": "a measured one from the Crystallography Open Database"}, "ground_state": {"method": "r²SCAN", "program": "dft", "energy_above_hull_meV_per_atom": 0, "magnetic_order": "none"}, "notes_on_the_results": {"notes": ["By Löwdin's projections, V's d orbitals hold 3.17 electrons, and dxy + dx²−y² − (dxz + dyz)/2 − dz² is +0.20, with z along the axis of Vzz. These counts move charge from anions to cations, so they compare only between sites with like neighbours, and to about 0.03 electron. A positive imbalance makes Vzz more positive, but uneven p orbitals, which aren't counted, often outweigh it.", "Where the asymmetry is near 1, Vzz's sign and axis say little.", "The remaining notes are on the crystal's structure and ground state.", "The crystal's relaxation moved far from the starting structure."]}, "run_times": {"this_property": ["r²SCAN single point with electric field gradients (52 atoms, 60 k-points): 38 s on 16 vCPUs (AMD EPYC).", "r²SCAN single point (52 atoms, 60 k-points): 47 s on 16 vCPUs (AMD EPYC).", "Together these used 23 vCPU-minutes."]}}